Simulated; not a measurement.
{"formula": "Ag3Au2Sn", "space_group": "Fddd", "property": "Bader charges", "method": {"name": "r²SCAN, with Bader's analysis of the density", "program": "our DFT code", "known_error": "In our tests on over 100 crystals, our DFT code's and VASP's mean charges of an element differed by 0.01 e in the median, and by about 0.3 e at most, in perchlorates, where our DFT code's match a calculation with all the electrons."}, "notes": ["Sites are numbered by element in the order of the structure's list, and are given only where an element's atoms differ by 0.05 e or more.", "A Bader charge is not an oxidation state: in a salt it's usually smaller, and in an alloy it also counts how the atoms share the space.", "Our own script averages the atoms' charges, and gives any maximum of the density on a bond between two like atoms of a non-metal or metalloid to those atoms.", "Electrons between the atoms, as in an electride, count as an atom's unless the density has a maximum there.", "The values leave out spin–orbit coupling."], "values": {"mean_charges_e": {"Ag": 0.09, "Au": -0.4, "Sn": 0.54}, "charges_of_unlike_sites_e": {"Ag1": 0.13, "Ag2": 0.07}, "mean_basin_volumes_Å3": {"Ag": 16.8, "Au": 20.4, "Sn": 18.6}}, "structure": {"origin_choice": 2, "cell": {"a": 5.979, "b": 8.12, "c": 18.079}, "sites": [["Ag", "8a", 0.125, 0.125, 0.125], ["Ag", "16g", 0.125, 0.125, 0.4589], ["Au", "16g", 0.125, 0.125, 0.292], ["Sn", "8b", 0.125, 0.125, 0.625]], "relaxed_in": "r²SCAN", "starting_structure": "a calculated one from the Alexandria database"}, "ground_state": {"method": "r²SCAN", "program": "our DFT code", "energy_above_hull_meV_per_atom": 49, "magnetic_order": "none"}, "run_times": {"this_property": ["Our DFT code, r²SCAN single point with Bader charges (12 atoms, 384 k-points): 52 s on 4 vCPUs (Intel Xeon)."]}}